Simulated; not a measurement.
{"material": "amorphous SiO₂/largely crystalline HfO₂ with an oxide layer of 75% Ba and 25% Ca", "family": "dipole layers between amorphous silica and largely crystalline hafnia", "design": {"dopant": "Ca", "codopant": "Ba", "share": 75}, "added_cations_1e14_per_cm2": {"Ba": 5.44, "Ca": 1.81}, "method": "Learned potentials made this structure. NEP89 quenched the two films, and PET-MAD relaxed them, and then, with every mass set to 25 u, melted the middle of the stack at 5000 K, held it at 3200 K for 4.5 ps, cooled it to 1400 K in 9 ps and then to 100 K, and relaxed it. r²SCAN at 500 eV (PAW, Γ point, dipole correction) then relaxed it for up to 12 steps, towards 0.12 eV/Å. Atoms tagged 0 stayed where the potentials put them, and those tagged 2 moved as one body. The undoped stacks' and crystalline oxides' values were calculated beforehand in the DFT code, with the same PAW files. A threshold shift is the vacuum step of a blank, which is the same stack with a layer of HfO₂, less this stack's.", "check_against_measurements": "This method missed its check: for six elements, differences between mean shifts were 0.32 V off, where 0.25 was allowed and predicting no change gives 0.44. That supports a large change's direction, and not its size. The other quantities are unchecked. No measured shift was compared for Ba. No measured shift was compared for Ca.", "limits": "There is no silicon channel, gate metal or fixed charge, and the layer was put at the interface by hand. The potentials have no explicit long-range electrostatics. PET-MAD's energies favour large dipoles more than r²SCAN's do, so it probably exaggerates differences between layers. The slab's free faces can set its gap. The melt's height is fixed by an assumed volume for each oxide, which the added thickness mostly repeats.", "note": "This is one small glass. Its step scatters from glass to glass by 0.6 to 1.2 V, depending on the layer, so only the mean of many is a prediction. A state's shares are as the DFT code divides it among the atoms, and another division would give other shares.", "zero_of_the_shifts": "The blank only adds HfO₂ to HfO₂, which should shift nothing, yet its vacuum step lies 0.26 ± 0.05 V from that of the stack with no layer, for an unknown cause. So the zero of these shifts is unsure by about that much, and those from the blank were mostly more negative than the measured ones.", "threshold_shift_of_all_cells_V": {"mean": -1.33, "standard_error": 0.085, "cells": 128, "mean_from_the_stack_with_no_layer": -1.065}, "r2SCAN": {"vacuum_step_hafnia_less_silica_eV": -1.293, "slab_gap_eV": 3.741, "highest_filled_state_shares": {"O": 0.94, "Si": 0.01, "Hf": 0.03, "Ca": 0.0, "Ba": 0.02}, "lowest_empty_state_shares": {"O": 0.4, "Si": 0.0, "Hf": 0.6, "Ca": 0.0, "Ba": 0.0}, "threshold_shift_V": -0.387, "largest_force_left_eV_per_angstrom": 0.094, "dopants": {"Ba": {"effective_coordination_number": 6.59, "oxygen_bond_angstrom": 2.77, "share_of_its_oxygens_on_Si": 0.64, "share_of_its_oxygens_on_Hf": 0.5}, "Ca": {"effective_coordination_number": 3.51, "oxygen_bond_angstrom": 2.235, "share_of_its_oxygens_on_Si": 1.0, "share_of_its_oxygens_on_Hf": 0.14}}, "Si_O_Si_bridges": 40, "oxygens_on_one_Si": 16, "O_O_bonds": 0}, "structure_from_the_learned_potentials": {"cell_angstrom": [10.5, 10.5, 30.0], "elements": "O O Si O O Si O Si Si O O O Si O O O O O O O O O O Si O O O O O Si Si O Si Si O O O O Si O O O O Si Si O Si Si Si O O Si Si O Si O O O Si O O O Si O Si O O Si O O O Si O O Hf O O O Hf O Hf O O O O O O Hf O O Hf O O O O O Hf O Hf O Hf O Hf O Hf Hf O Hf Hf Hf O Hf O O Hf O O Hf O Hf O Hf O O O O O O O O Hf Hf O Hf O O O O Hf O Hf O O O O Ca Ba Ca Ba Ba O O O O O Ba O O Ba Ba", "tags": "1011100100000111101111000110011001011110001000101000001011010010000110101212212112111221121111211222112222122221212121221122122111121112222112121111111111111111", "positions_angstrom": [[6.537, 6.749, 11.207], [4.267, 9.809, 9.035], [3.543, 1.04, 12.059], [0.55, 5.568, 18.665], [1.109, 2.62, 14.128], [1.011, 0.326, 6.988], [6.202, 9.382, 7.115], [6.649, 0.126, 12.066], [4.406, 6.244, 7.457], [1.91, 1.123, 5.886], [3.037, 5.492, 7.847], [6.726, 3.792, 5.427], [10.164, 8.204, 6.875], [1.07, 6.358, 10.298], [9.98, 1.593, 15.854], [2.388, 0.164, 12.763], [8.117, 3.091, 11.971], [7.624, 4.59, 7.845], [2.198, 9.158, 10.602], [7.379, 0.437, 13.451], [3.477, 2.533, 12.707], [3.146, 1.094, 10.46], [8.337, 10.475, 8.105], [10.288, 6.881, 9.417], [7.386, 8.302, 9.154], [1.888, 3.984, 9.584], [7.272, 9.145, 11.621], [5.408, 3.419, 7.709], [9.9, 5.67, 8.411], [2.093, 9.1, 12.307], [5.764, 6.52, 15.902], [10.489, 1.35, 7.693], [3.357, 1.663, 6.413], [2.036, 5.09, 10.789], [8.288, 2.269, 6.773], [1.53, 4.332, 12.171], [3.539, 5.559, 11.051], [8.774, 4.222, 14.612], [7.603, 7.801, 10.673], [9.252, 4.658, 5.923], [2.946, 2.609, 7.694], [0.332, 9.541, 6.262], [3.382, 8.215, 12.684], [2.288, 4.052, 8.022], [7.985, 3.82, 6.455], [8.599, 2.178, 9.409], [7.574, 2.534, 10.612], [4.647, 9.438, 7.494], [2.782, 10.274, 9.579], [0.233, 6.815, 6.24], [1.908, 10.267, 8.212], [6.268, 4.406, 8.698], [8.918, 1.454, 8.012], [4.84, 5.424, 6.091], [2.293, 3.529, 13.386], [10.433, 8.205, 8.489], [0.764, 8.574, 12.985], [6.474, 3.696, 10.112], [7.622, 9.087, 7.769], [9.147, 7.236, 10.583], [4.16, 0.255, 6.641], [5.475, 5.844, 8.665], [0.82, 2.464, 15.748], [4.175, 7.852, 7.247], [10.364, 5.351, 6.878], [8.543, 8.26, 6.716], [1.026, 4.237, 7.021], [9.618, 4.945, 15.725], [10.203, 6.415, 15.509], [4.233, 2.712, 5.497], [6.786, 1.124, 10.803], [5.255, 3.833, 6.112], [2.065, 1.89, 16.596], [6.74, 0.696, 24.513], [4.488, 2.552, 20.374], [6.743, 4.196, 24.523], [1.488, 0.694, 24.513], [0.317, 0.596, 20.994], [2.784, 9.437, 24.144], [4.567, 0.591, 17.367], [6.849, 5.976, 20.539], [9.51, 2.444, 22.754], [8.168, 10.458, 19.267], [7.926, 2.501, 18.063], [5.655, 0.826, 20.652], [9.181, 7.696, 24.565], [6.788, 5.943, 22.561], [2.648, 0.02, 17.408], [5.468, 4.229, 20.986], [6.785, 9.446, 22.556], [1.579, 5.847, 20.352], [3.109, 9.082, 19.007], [8.054, 7.604, 20.353], [7.336, 0.371, 16.722], [6.789, 2.453, 22.559], [8.709, 4.94, 17.164], [9.762, 4.051, 18.753], [1.536, 5.94, 22.561], [2.787, 2.44, 24.147], [6.74, 7.697, 24.514], [7.027, 9.305, 20.444], [8.085, 4.66, 19.673], [8.036, 9.443, 24.139], [4.256, 9.439, 22.754], [0.122, 0.694, 23.039], [8.037, 2.442, 24.143], [2.834, 1.056, 20.179], [8.037, 5.943, 24.146], [2.785, 5.938, 24.148], [0.122, 7.693, 23.04], [3.93, 7.69, 24.571], [6.83, 4.203, 17.914], [3.935, 4.189, 24.573], [5.878, 4.878, 16.28], [5.371, 7.691, 23.043], [0.817, 7.729, 20.704], [4.259, 5.941, 22.76], [9.304, 0.543, 17.509], [1.488, 7.69, 24.516], [0.125, 4.194, 23.044], [0.129, 2.293, 18.754], [1.574, 9.623, 20.264], [9.181, 0.691, 24.564], [9.508, 9.444, 22.748], [2.774, 3.676, 20.035], [3.929, 0.685, 24.566], [1.539, 2.45, 22.56], [3.21, 6.314, 19.441], [0.24, 4.157, 20.827], [5.336, 2.874, 18.564], [4.565, 7.653, 18.838], [5.376, 4.193, 23.047], [5.496, 7.666, 20.864], [1.262, 2.306, 20.42], [2.812, 9.409, 15.926], [4.261, 2.443, 22.76], [1.535, 9.441, 22.557], [9.184, 4.191, 24.567], [5.37, 0.691, 23.041], [5.942, 9.227, 18.774], [6.327, 0.852, 18.292], [1.492, 4.193, 24.521], [9.606, 9.462, 16.492], [9.509, 5.943, 22.757], [4.982, 0.246, 12.329], [4.394, 7.53, 10.838], [3.224, 4.359, 17.253], [8.93, 2.199, 13.788], [9.176, 7.538, 17.896], [5.372, 9.673, 15.211], [5.971, 5.939, 18.76], [3.0, 4.444, 14.48], [4.502, 7.09, 16.885], [0.424, 3.977, 16.332], [7.084, 7.409, 16.126], [2.351, 7.078, 14.741], [5.214, 6.695, 14.405], [0.78, 10.16, 18.504], [5.778, 4.8, 12.794], [9.034, 8.445, 14.206]]}, "structure_after_r2SCAN": {"cell_angstrom": [10.5, 10.5, 30.0], "elements": "O O Si O O Si O Si Si O O O Si O O O O O O O O O O Si O O O O O Si Si O Si Si O O O O Si O O O O Si Si O Si Si Si O O Si Si O Si O O O Si O O O Si O Si O O Si O O O Si O O Hf O O O Hf O Hf O O O O O O Hf O O Hf O O O O O Hf O Hf O Hf O Hf O Hf Hf O Hf Hf Hf O Hf O O Hf O O Hf O Hf O Hf O O O O O O O O Hf Hf O Hf O O O O Hf O Hf O O O O Ca Ba Ca Ba Ba O O O O O Ba O O Ba Ba", "tags": "1011100100000111101111000110011001011110001000101000001011010010000110101212212112111221121111211222112222122221212121221122122111121112222112121111111111111111", "positions_angstrom": [[6.623, 6.558, 11.119], [4.267, 9.809, 9.035], [3.522, 1.094, 11.968], [0.696, 5.386, 18.421], [1.224, 2.62, 13.982], [1.011, 0.326, 6.988], [6.202, 9.382, 7.115], [6.585, 0.061, 11.945], [4.406, 6.244, 7.457], [1.91, 1.123, 5.886], [3.037, 5.492, 7.847], [6.726, 3.792, 5.427], [10.164, 8.204, 6.875], [1.081, 6.392, 10.273], [10.137, 1.427, 15.633], [2.372, 0.248, 12.711], [8.0, 2.946, 11.986], [7.624, 4.59, 7.845], [2.229, 9.175, 10.612], [7.354, 0.321, 13.313], [3.532, 2.607, 12.555], [3.114, 1.135, 10.382], [8.337, 10.475, 8.105], [10.288, 6.881, 9.417], [7.386, 8.302, 9.154], [1.921, 4.008, 9.593], [7.021, 9.006, 11.56], [5.408, 3.419, 7.709], [9.9, 5.67, 8.411], [2.131, 9.163, 12.309], [5.91, 6.439, 15.685], [10.489, 1.35, 7.693], [3.357, 1.663, 6.413], [2.072, 5.158, 10.755], [8.288, 2.269, 6.773], [1.57, 4.439, 12.154], [3.561, 5.654, 11.024], [8.804, 4.104, 14.471], [7.589, 7.71, 10.634], [9.252, 4.658, 5.923], [2.946, 2.609, 7.694], [0.332, 9.541, 6.262], [3.459, 8.352, 12.732], [2.288, 4.052, 8.022], [7.985, 3.82, 6.455], [8.599, 2.178, 9.409], [7.525, 2.458, 10.577], [4.647, 9.438, 7.494], [2.785, 10.272, 9.566], [0.233, 6.815, 6.24], [1.908, 10.267, 8.212], [6.268, 4.406, 8.698], [8.918, 1.454, 8.012], [4.84, 5.424, 6.091], [2.369, 3.574, 13.288], [10.433, 8.205, 8.489], [0.808, 8.575, 12.938], [6.451, 3.639, 10.087], [7.622, 9.087, 7.769], [9.165, 7.254, 10.588], [4.16, 0.255, 6.641], [5.475, 5.844, 8.665], [0.928, 2.37, 15.573], [4.175, 7.852, 7.247], [10.364, 5.351, 6.878], [8.543, 8.26, 6.716], [1.026, 4.237, 7.021], [9.687, 4.845, 15.543], [10.312, 6.29, 15.28], [4.233, 2.712, 5.497], [6.779, 1.01, 10.654], [5.255, 3.833, 6.112], [2.187, 1.821, 16.415], [6.886, 0.526, 24.246], [4.642, 2.393, 20.11], [6.889, 4.026, 24.256], [1.635, 0.524, 24.246], [0.476, 0.437, 20.737], [2.93, 9.266, 23.877], [4.668, 0.434, 17.087], [6.962, 5.852, 20.273], [9.656, 2.274, 22.487], [8.236, 10.347, 18.986], [8.177, 2.463, 17.815], [5.75, 0.642, 20.47], [9.328, 7.526, 24.298], [6.934, 5.772, 22.294], [2.742, -0.069, 17.212], [5.607, 4.06, 20.72], [6.931, 9.276, 22.289], [1.712, 5.651, 20.091], [3.208, 8.936, 18.753], [8.13, 7.498, 20.073], [7.462, 0.396, 16.396], [6.935, 2.282, 22.292], [8.806, 4.918, 16.972], [9.866, 3.855, 18.492], [1.683, 5.77, 22.294], [2.933, 2.27, 23.88], [6.887, 7.527, 24.247], [7.089, 9.2, 20.17], [8.212, 4.572, 19.423], [8.182, 9.272, 23.872], [4.403, 9.268, 22.487], [0.269, 0.524, 22.772], [8.183, 2.272, 23.876], [2.977, 0.913, 19.821], [8.183, 5.773, 23.879], [2.932, 5.768, 23.882], [0.268, 7.523, 22.773], [4.076, 7.52, 24.304], [6.97, 4.113, 17.66], [4.081, 4.018, 24.306], [6.021, 4.786, 16.008], [5.517, 7.52, 22.776], [0.922, 7.544, 20.451], [4.405, 5.77, 22.493], [9.454, 0.431, 17.313], [1.635, 7.52, 24.249], [0.272, 4.023, 22.777], [0.283, 2.104, 18.502], [1.676, 9.429, 20.009], [9.327, 0.52, 24.298], [9.654, 9.274, 22.481], [2.921, 3.547, 19.813], [4.075, 0.515, 24.3], [1.685, 2.28, 22.293], [3.311, 6.191, 19.169], [0.356, 3.966, 20.562], [5.514, 2.702, 18.301], [4.674, 7.528, 18.585], [5.522, 4.022, 22.78], [5.592, 7.533, 20.591], [1.414, 2.144, 20.156], [2.829, 9.303, 15.747], [4.408, 2.272, 22.493], [1.681, 9.271, 22.29], [9.331, 4.021, 24.3], [5.517, 0.52, 22.774], [6.02, 9.12, 18.489], [6.443, 0.714, 17.956], [1.638, 4.023, 24.255], [9.648, 9.339, 16.3], [9.655, 5.773, 22.49], [4.948, 0.292, 12.231], [4.537, 7.565, 10.971], [3.379, 4.276, 17.068], [8.825, 2.027, 13.802], [9.43, 7.423, 17.767], [5.34, 9.492, 14.919], [6.034, 5.773, 18.516], [3.128, 4.432, 14.391], [4.608, 6.97, 16.63], [0.439, 3.839, 16.201], [7.219, 7.306, 15.994], [2.347, 6.996, 14.605], [5.419, 6.691, 14.174], [0.85, 9.976, 18.272], [5.879, 4.638, 12.76], [9.024, 8.319, 14.088]]}, "run_times": ["melt and quench of 2 cells with the learned potential PET-MAD, 64 runs (160 atoms): 2,040 to 4,809 s each on 4 vCPUs (AMD EPYC, Intel Xeon).", "r²SCAN relaxation, 128 runs (160 atoms): 93 to 1,182 s each on 16 vCPUs (AMD EPYC, Intel Xeon).", "HSE06 single point, 4 runs (160 atoms): 399 to 710 s each on 16 vCPUs (AMD EPYC, Intel Xeon)."]}